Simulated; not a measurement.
{"formula": "Tl3Ag(SeO4)2", "space_group": "P-3m1", "property": "refractive index and optical absorption", "method": {"name": "r²SCAN by independent particles, moved to HSE06's gap, without excitons, local fields, phonons or spin–orbit coupling", "program": "dft", "known_error": "In our tests on 54 crystals with direct gaps over 1.2 eV, it missed the refractive index measured below the gap by 3% on average, while Abbe numbers were about a quarter too high, and absorption near the edge was often only half the measured."}, "notes": ["If p, d or f levels of Tl form a band edge, spin–orbit coupling mixes them, which can brighten a weak or forbidden transition, though not one that parity forbids, and can shrink the spread between polarisations.", "The remaining notes are on the crystal's structure and ground state.", "r²SCAN puts Cu's and Ag's filled d levels too high, so such a compound's gap is typically 0.8 to 1.5 eV too narrow, and can close."], "caution": "Some of these results are doubtful; see the notes after them.", "values": {"refractive_index_at_long_wavelengths": 1.99, "electronic_permittivity": 3.96, "refractive_index_at_589_nm": 2.04, "refractive_index_at_589_nm_by_polarisation": {"across c": 2.02, "along c": 2.08}, "birefringence_at_long_wavelengths": 0.053, "birefringence_at_589_nm": 0.063, "abbe_number": 26, "onset_of_direct_absorption_at_1_per_μm_eV": 4.46, "onset_above_band_gap_eV": 0.35, "onset_of_direct_absorption_at_10_per_μm_eV": 4.57, "direct_absorption_at_589_nm_per_μm": 0, "efficiency_of_an_ideal_solar_cell_0.5_μm_thick_by_direct_absorption_percent": 0.0}, "structure": {"cell": {"a": 5.963, "c": 7.777}, "sites": [["Tl", "1a", 0, 0, 0], ["Tl", "2d", "1/3", "2/3", 0.3308], ["Ag", "1b", 0, 0, 0.5], ["Se", "2d", "1/3", "2/3", 0.784], ["O", "2d", "1/3", "2/3", 0.9943], ["O", "6i", 0.1826, 0.8174, 0.7093]], "relaxed_in": "r²SCAN", "starting_structure": "a calculated one from the Alexandria database"}, "ground_state": {"method": "r²SCAN", "program": "dft", "energy_above_hull_meV_per_atom": 13, "magnetic_order": "none"}, "notes_on_the_results": {"notes": ["Every transition is moved up by 1.01 eV, which makes the least direct gap 4.25 eV, as in HSE06. The band gap in HSE06 is 4.11 eV, and without phonons nothing is absorbed between the two.", "The transition across r²SCAN's least direct gap, at A, is forbidden or nearly so: its Kane energy 2|p|²/m is under 0.01 eV. The first transition at that point whose mean Kane energy is 1 eV or more lies 0.72 eV higher.", "Some polarisation reaches 1 per μm at 4.38 eV, and at 4.52 eV all of them do, a spread of 0.14 eV. By axis, it is first reached at 4.52 eV across c and 4.38 eV along c.", "Up to 11 eV, the mean ε₂, smoothed by 0.1 eV, has peaks of 4.0 at 5.6 eV, 4.0 at 6.5 eV, 5.8 at 8.6 eV and 4.7 at 10.1 eV.", "Spin–orbit coupling, which is left out, narrows the least direct gap by 0.11 eV, and may move the onsets by as much.", "The onsets share the error of HSE06's gap. In our tests on crystals other than halides to which it gave 4 to 6 eV, HSE06 missed 14 measured band gaps by 0.4 eV on average, nearly always too narrow, and 28 edges of absorption by as much, either way."]}, "run_times": {"this_property": ["HSE06 single point with band energies (14 atoms, 36 k-points, bands at 4 k-points): 25 s on 16 vCPUs (Intel Xeon).", "r²SCAN single point with independent-particle optics (14 atoms, 100 k-points, 118 bands, k·p interpolation between the k-points): 59 s on 4 vCPUs (Intel Xeon).", "r²SCAN single point with independent-particle optics (14 atoms, 100 k-points, 1 k-point for the optics, 25 empty bands): 20 s on 4 vCPUs (Intel Xeon).", "Together these used 12 vCPU-minutes."]}}